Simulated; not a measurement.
{"formula": "K2S", "space_group": "Fm-3m", "property": "Bader charges", "method": {"name": "r²SCAN+rVV10, with Bader's analysis of the density", "program": "our DFT code", "known_error": "In our tests on over 100 crystals, our DFT code's and VASP's mean charges of an element differed by 0.01 e in the median, and by about 0.3 e at most, in perchlorates, where our DFT code's match a calculation with all the electrons."}, "notes": ["A Bader charge is not an oxidation state: in a salt it's usually smaller, and in an alloy it also counts how the atoms share the space.", "Our own script averages the atoms' charges, and gives any maximum of the density on a bond between two like atoms of a non-metal or metalloid to those atoms.", "The remaining notes are on the crystal's structure and ground state.", "The gap in r²SCAN+rVV10 is typically 20 to 30% too narrow, by our tests."], "structure": {"cell": {"a": 7.358}, "sites": [["K", "8c", 0.25, 0.25, 0.25], ["S", "4a", 0, 0, 0]], "relaxed_in": "r²SCAN+rVV10", "starting_structure": "a measured one from the Crystallography Open Database"}, "values": {"mean_charges_e": {"K": 0.78, "S": -1.55}, "mean_basin_volumes_Å3": {"K": 23.8, "S": 46.9}}, "ground_state": {"method": "r²SCAN+rVV10", "program": "our DFT code", "energy_above_hull_meV_per_atom": 0, "magnetic_order": "none"}, "notes_on_the_results": {"notes": ["The basins leave out 5% of the cell, where the density is under 0.001 electrons per bohr³."]}, "run_times": {"this_property": ["Our DFT code, r²SCAN+rVV10 single point with Bader charges (3 atoms, 7×7×7 k-mesh): 5 s on 4 vCPUs (AMD EPYC)."]}}